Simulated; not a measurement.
{"material": "amorphous SiO₂/largely crystalline HfO₂ with an oxide layer of 75% Sn and 25% Lu", "family": "dipole layers between amorphous silica and largely crystalline hafnia", "design": {"dopant": "Lu", "codopant": "Sn", "share": 75}, "added_cations_1e14_per_cm2": {"Lu": 1.81, "Sn": 5.44}, "method": "Learned potentials made this structure. NEP89 quenched the two films, and PET-MAD relaxed them, and then, with every mass set to 25 u, melted the middle of the stack at 5000 K, held it at 3200 K for 4.5 ps, cooled it to 1400 K in 9 ps and then to 100 K, and relaxed it. r²SCAN at 500 eV (PAW, Γ point, dipole correction) then relaxed it for up to 12 steps, towards 0.12 eV/Å. Atoms tagged 0 stayed where the potentials put them, and those tagged 2 moved as one body. The undoped stacks' and crystalline oxides' values were calculated beforehand in the DFT code, with the same PAW files. A threshold shift is the vacuum step of a blank, which is the same stack with a layer of HfO₂, less this stack's.", "check_against_measurements": "This method missed its check: for six elements, differences between mean shifts were 0.32 V off, where 0.25 was allowed and predicting no change gives 0.44. That supports a large change's direction, and not its size. The other quantities are unchecked. No measured shift was compared for Lu. No measured shift was compared for Sn.", "limits": "There is no silicon channel, gate metal or fixed charge, and the layer was put at the interface by hand. The potentials have no explicit long-range electrostatics. PET-MAD's energies favour large dipoles more than r²SCAN's do, so it probably exaggerates differences between layers. The slab's free faces can set its gap. The melt's height is fixed by an assumed volume for each oxide, which the added thickness mostly repeats.", "note": "This is one small glass. Its step scatters from glass to glass by 0.6 to 1.2 V, depending on the layer, so only the mean of many is a prediction. A state's shares are as the DFT code divides it among the atoms, and another division would give other shares.", "zero_of_the_shifts": "The blank only adds HfO₂ to HfO₂, which should shift nothing, yet its vacuum step lies 0.26 ± 0.05 V from that of the stack with no layer, for an unknown cause. So the zero of these shifts is unsure by about that much, and those from the blank were mostly more negative than the measured ones. This layer's mean shift is negative from the blank and positive from the stack with no layer, so the calculation doesn't show which way it moves a threshold.", "threshold_shift_of_all_cells_V": {"mean": -0.09, "standard_error": 0.071, "cells": 122, "mean_from_the_stack_with_no_layer": 0.162}, "r2SCAN": {"vacuum_step_hafnia_less_silica_eV": -0.939, "slab_gap_eV": 3.1, "highest_filled_state_shares": {"O": 0.95, "Si": 0.0, "Hf": 0.04, "Lu": 0.0, "Sn": 0.0}, "lowest_empty_state_shares": {"O": 0.58, "Si": 0.05, "Hf": 0.01, "Lu": 0.01, "Sn": 0.35}, "threshold_shift_V": -0.351, "largest_force_left_eV_per_angstrom": 0.086, "dopants": {"Lu": {"effective_coordination_number": 5.57, "oxygen_bond_angstrom": 2.26, "share_of_its_oxygens_on_Si": 0.27, "share_of_its_oxygens_on_Hf": 0.91}, "Sn": {"effective_coordination_number": 4.77, "oxygen_bond_angstrom": 2.002, "share_of_its_oxygens_on_Si": 0.33, "share_of_its_oxygens_on_Hf": 0.58}}, "Si_O_Si_bridges": 42, "oxygens_on_one_Si": 12, "O_O_bonds": 0}, "structure_from_the_learned_potentials": {"cell_angstrom": [10.5, 10.5, 29.0], "elements": "O Si O Si O O O Si Si Si Si O O O O O O O Si O O O O O O O O Si Si O O O Si Si Si Si O O O O O Si O Si Si O O Si O O O Si Si Si O O Si O O O O O O O O O O Si Si O O Si O O O Hf Hf O O O O Hf Hf O O Hf O O O Hf Hf O Hf O O O O O O Hf Hf Hf O Hf Hf O O O O O O O O O Hf Hf Hf O O O O Hf Hf O O O Hf O O Hf O Hf Hf O Hf O O O O Hf O O O O Lu O O O O Sn O O O Lu O O O Sn O O Sn O Sn Sn O Sn O", "tags": "00011100100010000111001100100010110000110000111000011111110011111011111012211122112222122111112111222211121111111112222122222211112121212212222211111111111111111111111", "positions_angstrom": [[5.39, 8.342, 5.678], [2.246, 3.444, 5.762], [2.34, 6.485, 7.746], [3.58, 9.052, 10.642], [9.134, 5.274, 10.503], [0.931, 9.244, 12.902], [1.194, 2.421, 5.044], [0.856, 8.887, 6.26], [7.871, 4.372, 9.906], [4.861, 2.137, 6.376], [2.404, 6.354, 6.116], [0.125, 1.775, 7.369], [9.692, 9.533, 10.311], [1.341, 10.381, 5.822], [5.27, 7.155, 7.993], [6.27, 3.005, 6.388], [5.158, 4.375, 8.236], [3.673, 2.904, 10.279], [2.69, 1.621, 10.709], [5.829, 4.106, 13.163], [3.773, 2.955, 5.469], [7.704, 4.504, 8.272], [8.794, 0.208, 13.375], [5.555, 4.153, 16.661], [3.962, 6.274, 5.748], [1.108, 8.76, 7.858], [2.484, 8.084, 9.92], [6.443, 4.4, 7.241], [5.823, 9.786, 6.291], [7.312, 9.922, 5.702], [7.508, 0.326, 10.257], [1.628, 7.661, 5.522], [4.906, 5.448, 13.251], [2.18, 5.383, 12.45], [0.986, 2.712, 8.349], [5.941, 8.342, 8.849], [6.418, 5.698, 6.249], [5.719, 9.681, 7.92], [3.35, 0.14, 10.391], [9.982, 2.268, 14.603], [4.353, 1.982, 7.927], [0.433, 1.247, 5.866], [5.031, 0.62, 5.818], [8.786, 10.09, 6.255], [8.677, 1.22, 14.643], [5.061, 8.582, 10.182], [3.437, 8.676, 12.2], [1.553, 7.498, 8.759], [9.752, 8.802, 5.992], [9.444, 0.815, 5.403], [1.853, 4.984, 5.426], [6.004, 2.541, 13.501], [0.159, 5.198, 9.98], [2.281, 8.46, 13.304], [8.659, 9.027, 18.066], [2.339, 1.728, 12.271], [7.058, 1.8, 10.708], [6.117, 2.452, 9.606], [0.121, 3.906, 8.996], [8.699, 10.322, 7.87], [7.521, 8.365, 9.244], [6.728, 5.204, 10.708], [3.75, 5.409, 12.086], [0.318, 6.645, 9.299], [1.495, 1.815, 9.604], [2.088, 3.343, 7.36], [1.86, 4.275, 13.6], [8.391, 9.774, 9.37], [4.729, 3.028, 9.07], [8.253, 2.909, 10.582], [6.258, 1.719, 12.119], [5.295, 6.881, 6.391], [0.955, 5.725, 18.335], [7.789, 0.529, 23.952], [7.461, 9.279, 22.139], [4.724, 5.753, 19.896], [2.123, 7.516, 18.494], [8.524, 0.551, 16.081], [10.23, 0.534, 23.901], [4.932, 9.285, 21.942], [3.49, 9.224, 17.959], [1.817, 5.5, 15.353], [1.098, 4.028, 22.427], [2.538, 4.027, 23.954], [4.979, 7.533, 23.901], [8.935, 5.779, 23.527], [8.896, 7.574, 20.19], [7.789, 4.028, 23.956], [2.212, 2.278, 22.14], [7.275, 4.255, 18.181], [4.641, 6.082, 16.563], [5.965, 6.648, 13.097], [4.849, 2.237, 16.537], [6.046, 0.548, 20.369], [2.539, 0.528, 23.954], [8.304, 3.652, 16.651], [3.086, 0.896, 16.088], [0.741, 0.492, 20.28], [7.461, 2.28, 22.14], [3.683, 5.778, 23.528], [3.684, 9.277, 23.527], [6.348, 4.03, 22.429], [6.026, 6.104, 18.214], [4.732, 9.368, 19.84], [10.081, 2.26, 19.815], [2.211, 9.279, 22.139], [3.584, 0.547, 19.892], [6.076, 7.485, 20.353], [5.704, 0.367, 16.38], [8.5, 5.95, 18.29], [0.925, 2.363, 18.317], [6.108, 4.082, 20.102], [3.577, 7.576, 19.924], [7.346, 2.227, 14.393], [4.906, 2.216, 19.852], [1.098, 0.529, 22.428], [8.935, 2.279, 23.529], [10.23, 4.034, 23.898], [10.184, 2.286, 21.943], [6.35, 2.096, 18.161], [7.79, 7.528, 23.953], [1.099, 7.529, 22.426], [8.934, 9.278, 23.528], [2.539, 7.527, 23.952], [10.183, 9.288, 21.942], [10.182, 5.788, 21.942], [10.015, 9.295, 19.695], [0.858, 7.498, 20.216], [8.835, 3.834, 19.54], [9.974, 5.764, 19.762], [2.211, 5.777, 22.139], [2.178, 3.993, 18.595], [6.348, 7.529, 22.428], [8.771, 7.623, 12.555], [6.348, 0.528, 22.427], [0.824, 4.054, 20.291], [7.461, 5.778, 22.141], [10.23, 7.534, 23.898], [6.184, 9.251, 18.434], [3.684, 2.278, 23.529], [4.934, 2.284, 21.945], [4.979, 4.033, 23.9], [4.98, 0.53, 23.9], [4.932, 5.787, 21.944], [2.149, 0.55, 18.318], [5.286, 7.857, 16.076], [1.886, 6.795, 13.337], [1.255, 5.129, 11.164], [0.941, 9.188, 18.27], [9.605, 9.32, 12.27], [3.553, 3.981, 20.125], [2.393, 3.857, 16.286], [3.524, 5.634, 18.254], [2.35, 2.217, 14.304], [8.575, 4.684, 13.262], [3.678, 2.419, 18.163], [8.864, 0.75, 19.207], [7.416, 7.604, 18.785], [10.406, 5.5, 15.491], [4.095, 5.533, 14.658], [4.188, 9.514, 16.077], [2.849, 9.022, 14.679], [7.661, 6.075, 12.261], [9.171, 4.091, 14.995], [2.626, 6.95, 16.462], [7.458, 0.247, 17.752], [4.646, 2.215, 14.376]]}, "structure_after_r2SCAN": {"cell_angstrom": [10.5, 10.5, 29.0], "elements": "O Si O Si O O O Si Si Si Si O O O O O O O Si O O O O O O O O Si Si O O O Si Si Si Si O O O O O Si O Si Si O O Si O O O Si Si Si O O Si O O O O O O O O O O Si Si O O Si O O O Hf Hf O O O O Hf Hf O O Hf O O O Hf Hf O Hf O O O O O O Hf Hf Hf O Hf Hf O O O O O O O O O Hf Hf Hf O O O O Hf Hf O O O Hf O O Hf O Hf Hf O Hf O O O O Hf O O O O Lu O O O O Sn O O O Lu O O O Sn O O Sn O Sn Sn O Sn O", "tags": "00011100100010000111001100100010110000110000111000011111110011111011111012211122112222122111112111222211121111111112222122222211112121212212222211111111111111111111111", "positions_angstrom": [[5.39, 8.342, 5.678], [2.246, 3.444, 5.762], [2.34, 6.485, 7.746], [3.594, 9.031, 10.629], [9.13, 5.262, 10.492], [0.938, 9.151, 12.843], [1.194, 2.421, 5.044], [0.856, 8.887, 6.26], [7.878, 4.337, 9.895], [4.861, 2.137, 6.376], [2.404, 6.354, 6.116], [0.125, 1.775, 7.369], [9.723, 9.449, 10.257], [1.341, 10.381, 5.822], [5.27, 7.155, 7.993], [6.27, 3.005, 6.388], [5.158, 4.375, 8.236], [3.721, 2.858, 10.287], [2.716, 1.583, 10.673], [5.841, 4.011, 13.054], [3.773, 2.955, 5.469], [7.704, 4.504, 8.272], [8.782, 0.161, 13.228], [5.612, 4.0, 16.504], [3.962, 6.274, 5.748], [1.108, 8.76, 7.858], [2.492, 8.06, 9.922], [6.443, 4.4, 7.241], [5.823, 9.786, 6.291], [7.312, 9.922, 5.702], [7.545, 0.282, 10.224], [1.628, 7.661, 5.522], [4.922, 5.348, 13.142], [2.219, 5.32, 12.358], [0.986, 2.712, 8.349], [5.941, 8.342, 8.849], [6.418, 5.698, 6.249], [5.719, 9.681, 7.92], [3.365, 0.106, 10.337], [9.992, 2.18, 14.472], [4.353, 1.982, 7.927], [0.433, 1.247, 5.866], [5.031, 0.62, 5.818], [8.786, 10.09, 6.255], [8.688, 1.138, 14.523], [5.08, 8.569, 10.188], [3.464, 8.664, 12.188], [1.553, 7.498, 8.759], [9.752, 8.802, 5.992], [9.444, 0.815, 5.403], [1.853, 4.984, 5.426], [6.015, 2.452, 13.405], [0.147, 5.208, 9.95], [2.29, 8.376, 13.253], [8.703, 8.853, 17.883], [2.34, 1.647, 12.224], [7.09, 1.756, 10.652], [6.166, 2.432, 9.543], [0.121, 3.906, 8.996], [8.699, 10.322, 7.87], [7.526, 8.331, 9.209], [6.726, 5.161, 10.679], [3.78, 5.346, 11.968], [0.296, 6.658, 9.276], [1.518, 1.815, 9.585], [2.088, 3.343, 7.36], [1.878, 4.194, 13.475], [8.412, 9.724, 9.345], [4.759, 3.015, 9.068], [8.278, 2.875, 10.562], [6.253, 1.63, 12.031], [5.295, 6.881, 6.391], [1.0, 5.548, 18.158], [7.821, 0.349, 23.776], [7.493, 9.099, 21.962], [4.762, 5.577, 19.732], [2.17, 7.345, 18.337], [8.583, 0.413, 15.937], [10.262, 0.354, 23.725], [4.965, 9.106, 21.766], [3.544, 9.051, 17.805], [1.83, 5.378, 15.244], [1.131, 3.849, 22.251], [2.57, 3.848, 23.778], [5.012, 7.354, 23.724], [8.967, 5.599, 23.351], [8.94, 7.408, 20.017], [7.821, 3.849, 23.78], [2.244, 2.099, 21.963], [7.319, 4.1, 18.036], [4.696, 5.928, 16.42], [5.966, 6.566, 13.048], [4.919, 2.083, 16.402], [6.088, 0.374, 20.186], [2.571, 0.348, 23.777], [8.383, 3.475, 16.534], [3.15, 0.759, 15.974], [0.781, 0.317, 20.096], [7.493, 2.1, 21.964], [3.716, 5.598, 23.352], [3.717, 9.098, 23.351], [6.381, 3.851, 22.252], [6.078, 5.946, 18.05], [4.773, 9.198, 19.673], [10.123, 2.087, 19.646], [2.243, 9.099, 21.963], [3.63, 0.38, 19.71], [6.123, 7.313, 20.177], [5.765, 0.198, 16.202], [8.544, 5.786, 18.125], [0.966, 2.194, 18.144], [6.148, 3.907, 19.918], [3.626, 7.392, 19.751], [7.343, 2.127, 14.31], [4.948, 2.039, 19.69], [1.13, 0.349, 22.252], [8.967, 2.1, 23.353], [10.262, 3.854, 23.722], [10.216, 2.106, 21.767], [6.407, 1.923, 17.987], [7.822, 7.349, 23.777], [1.131, 7.349, 22.249], [8.966, 9.099, 23.352], [2.571, 7.348, 23.775], [10.215, 9.108, 21.766], [10.215, 5.608, 21.766], [10.063, 9.124, 19.52], [0.899, 7.318, 20.038], [8.879, 3.664, 19.377], [10.022, 5.591, 19.59], [2.243, 5.598, 21.963], [2.222, 3.817, 18.451], [6.381, 7.349, 22.251], [8.762, 7.576, 12.522], [6.38, 0.349, 22.251], [0.862, 3.876, 20.114], [7.494, 5.598, 21.965], [10.262, 7.354, 23.722], [6.236, 9.09, 18.271], [3.716, 2.098, 23.353], [4.966, 2.105, 21.769], [5.011, 3.853, 23.724], [5.012, 0.351, 23.723], [4.965, 5.608, 21.768], [2.184, 0.381, 18.141], [5.335, 7.701, 15.915], [1.924, 6.717, 13.25], [1.284, 5.12, 11.08], [0.983, 9.007, 18.097], [9.622, 9.246, 12.208], [3.586, 3.812, 19.984], [2.372, 3.685, 16.102], [3.572, 5.434, 18.085], [2.365, 2.124, 14.265], [8.552, 4.607, 13.195], [3.73, 2.285, 18.001], [8.907, 0.57, 19.038], [7.462, 7.442, 18.622], [10.415, 5.434, 15.335], [4.096, 5.382, 14.538], [4.253, 9.36, 15.942], [2.817, 8.898, 14.652], [7.668, 6.025, 12.222], [9.207, 3.997, 14.89], [2.689, 6.799, 16.328], [7.508, 0.077, 17.588], [4.662, 2.114, 14.264]]}, "run_times": ["melt and quench of 2 cells with the learned potential PET-MAD, 64 runs (167 atoms): 2,305 to 6,877 s each on 4 vCPUs (AMD EPYC, Intel Xeon).", "r²SCAN relaxation, 128 runs (167 atoms): 154 to 1,148 s each on 16 vCPUs (AMD EPYC, Intel Xeon).", "HSE06 single point, 4 runs (167 atoms): 559 to 958 s each on 16 vCPUs (AMD EPYC, Intel Xeon)."]}